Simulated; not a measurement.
{"formula": "C12H8CdN4O2", "space_group": "P2_1/c", "property": "band gap", "method": {"name": "HSE06, without phonons or spin–orbit coupling, but for the values that name the coupling", "program": "dft", "known_error": "In our tests on 150 semiconductors to which it gave 1 to 4 eV, HSE06 missed the measured gap by 0.3 eV on average, and was up to about 1 eV too narrow in ionic ones."}, "notes": ["Coordinates of k are in the reciprocal axes of the conventional cell."], "caution": "The crystal's structure or ground state is in some doubt; see the notes after the results.", "structure": {"cell": {"a": 5.26, "b": 10.531, "c": 10.496, "beta": 87.57}, "sites": [["Cd", "2a", 0, 0, 0], ["C", "4e", 0.0895, 0.2356, 0.1833], ["C", "4e", 0.2263, 0.1809, 0.7556], ["C", "4e", 0.2573, 0.0631, 0.2837], ["C", "4e", 0.3877, 0.2291, 0.8457], ["C", "4e", 0.4055, 0.1394, 0.3582], ["C", "4e", 0.4568, 0.644, 0.576], ["O", "4e", 0.2296, 0.6767, 0.556], ["N", "4e", 0.1023, 0.1094, 0.197], ["N", "4e", 0.4266, 0.0387, 0.9635], ["H", "4e", 0.0342, 0.7313, 0.89], ["H", "4e", 0.2094, 0.0793, 0.742], ["H", "4e", 0.2636, 0.5396, 0.7923], ["H", "4e", 0.4662, 0.5986, 0.0749]], "relaxed_in": "r²SCAN+rVV10", "starting_structure": "a measured one from the Crystallography Open Database"}, "values": {"band_gap_eV": 2.97, "gap_type": "indirect, but nearly direct", "valence_top_at": "Γ", "conduction_bottom_at": "zone-boundary point k = (0.5, 0, 0)", "least_direct_gap_eV": 2.98, "least_direct_gap_at": "Γ", "band_gap_with_spin_orbit_eV": 2.97}, "ground_state": {"method": "r²SCAN+rVV10", "program": "dft", "energy_above_hull_meV_per_atom": 232, "band_gap_eV": 2.18, "magnetic_order": "none"}, "notes_on_the_results": {"notes": ["Spin–orbit coupling doesn't change the gap in r²SCAN on this structure, and so is taken not to change HSE06's.", "The remaining notes are on the crystal's structure and ground state.", "Its volume ends 5% smaller than in the measured structure from which it began."]}, "run_times": {"this_property": ["HSE06 single point with band energies (54 atoms, 20 k-points, bands at 6 k-points): 40 s on 32 vCPUs (AMD EPYC).", "r²SCAN single point, 2 runs (54 atoms): 9 s (20 k-points) and 34 s (72 k-points) on 16 vCPUs.", "r²SCAN single point with band energies, 2 runs (54 atoms, 20 k-points): 14 s (bands at 20 k-points) and 20 s (bands at 68 k-points) on 16 vCPUs (AMD EPYC).", "r²SCAN+SOC single point with band energies (54 atoms, 20 k-points, with a search for the band edges over many further k-points): 39 s on 16 vCPUs (AMD EPYC).", "Together these used 52 vCPU-minutes.", "Of these, the runs added for a study of the band edges with spin–orbit coupling (methods run: r²SCAN, r²SCAN+SOC) used 31 vCPU-minutes.", "A calculation may also rest on runs that weren't added for it."]}}